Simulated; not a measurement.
{"formula": "K3Y3HfSe8", "space_group": "R-3m", "property": "spin–orbit splittings at the band edges", "method": {"name": "r²SCAN with spin–orbit coupling", "program": "dft", "known_error": "In our tests on 11 semiconductors with no atom heavier than tellurium, r²SCAN's split-off energies were typically 5% under the measured ones (in Carrier and Wei, arXiv:cond-mat/0403409), while its gaps are usually too narrow, and its spin splittings have had only one test against measurement (Sakano et al., arXiv:1205.3005)."}, "notes": ["The bands, and so the gap, were made self-consistent with spin–orbit coupling, with no atom moved.", "The crystal has an inversion, which with time reversal keeps every level twofold, so no band's spins are split.", "The remaining notes are on the crystal's structure and ground state.", "The gap in r²SCAN+rVV10 is typically 20 to 30% too narrow, by our tests.", "With spin–orbit coupling a gap in r²SCAN+rVV10 is usually too narrow, so it needn't be nearer the real one than the gap without."], "caution": "Some of these results are doubtful; see the notes after them.", "values": {"r²SCAN_gap_without_the_coupling_eV": 1.9, "r²SCAN_gap_with_the_coupling_eV": 1.75, "valence_top_at": "Γ", "conduction_bottom_at": "Γ", "valence_spin_splitting_meV": 0, "valence_spin_splitting_coefficient_α_eV_Å": 0, "conduction_spin_splitting_meV": 0, "conduction_spin_splitting_coefficient_α_eV_Å": 0}, "structure": {"cell": {"a": 8.162, "c": 23.056}, "sites": [["K", "9d", 0.5, 0, 0.5], ["Y", "9e", 0.5, 0, 0], ["Hf", "3a", 0, 0, 0], ["Se", "6c", 0, 0, 0.264], ["Se", "18h", 0.1582, 0.8418, 0.0665]], "relaxed_in": "r²SCAN+rVV10", "starting_structure": "a calculated one from the Alexandria database"}, "ground_state": {"method": "r²SCAN+rVV10", "program": "dft", "energy_above_hull_meV_per_atom": 12, "magnetic_order": "none"}, "notes_on_the_results": {"notes": ["Without the coupling, the valence edge at Γ has three levels within 448 meV. With it, the second pair of levels there lies 203 meV lower than the first, and the third 685 meV lower. The closest fit to one threefold level has a split-off energy of 414 meV. That doesn't count as a value, since levels so far apart may be unrelated, and fit by chance.", "Without the coupling, the conduction edge at Γ has three levels within 232 meV. With it, the second pair of levels there lies 224 meV higher than the first, and the third 263 meV higher. The closest fit to one threefold level has a split-off energy of 69 meV. That doesn't count as a value, since unrelated levels can fit an energy so far under their spread by chance."]}, "run_times": {"this_property": ["r²SCAN single point, 2 runs (15 atoms): 18 s (25 k-points) and 34 s (108 k-points) on 4 vCPUs (Intel Xeon).", "r²SCAN single point with band energies (15 atoms, 25 k-points, bands at 35 k-points): 19 s on 16 vCPUs (Intel Xeon).", "r²SCAN single point with band energies (15 atoms, 25 k-points, bands at 3 k-points): 17 s on 4 vCPUs (Intel Xeon).", "r²SCAN+SOC single point with band energies (15 atoms, 25 k-points, with a search for the band edges over many further k-points): 26 s on 16 vCPUs (Intel Xeon).", "Together these used 17 vCPU-minutes."]}}